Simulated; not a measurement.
{"series": "Pairs of H in oxygen vacancies in amorphous Ga–Zn oxides", "what_changes": "Zn's share of the cations, and the rate of cooling where the members' names differ in it", "about": "These values are gathered from the members' own records, and the series may have further members that aren't given here. A pair of members is compared in the methods that have both. The methods disagree on it if two put it in opposite orders, each by more than any stated margin, and it's otherwise too close to tell if one is within that margin. Signs are counted likewise. A percentage is null where the mean size is within the margin. Agreement between methods doesn't show that they're right.", "quantities": [{"quantity": "the share of sites that aren't at charge +2 with the Fermi level at the conduction edge, before any hop, in %", "methods_and_checks": ["Plane-wave PAW DFT, in periodic amorphous cells of about 72 metal atoms that a learned potential quenched and r²SCAN relaxed. r²SCAN found the structures, and the hybrids are single points there. DD-PBE0 has 1/ε∞ of exact exchange, and HISS is a double range-separated hybrid. \"HSE06, relaxed\" is no single point, but has each structure converged again in HSE06. At each charge DFT relaxed starting structures about the site, and for a full shell that stayed there a learned potential proposed more. The lowest form at the site was taken, which needn't be the lowest in the cell. Where hops were searched, it then settled, step by step, into any lower minimum that it reaches with its electrons kept, either over less than 0.2 eV or, if that minimum is no hop away, by a way no higher than its lowest hop. Values are for the settled form unless they say otherwise. At charge 0 only forms with both H on metals were searched, and others may lie lower. At +2, which was searched less widely, the pair is H₂, or one H on metal with a hydroxyl near it. A formation energy has the Fermi level at the conduction edge, counts O from ½O₂ and H from ½H₂ at rest, and has Kumagai and Oba's correction for a charge's images. A level (q/q′) is the Fermi level at which those charges tie. Levels are counted from the same method's conduction edge in the perfect cell, with its atoms at rest, so a negative one is in the gap and a positive one in the band. A site that traps nothing in r²SCAN counts as a donor in the hybrids too, in which no search was made. From each method's conduction edge, 29 levels lay on average 0.57 eV higher in r²SCAN than in the RPA with G₀W₀'s edge, and 0.40 higher in HSE06 (19 and 14% of G₀W₀'s gap). DD-PBE0's and HISS's differed from the RPA's by 2 and 5% of it (root mean squares), though their gaps are 17% wider. In a larger sample r²SCAN's offset from the RPA was about 60% greater in Ga₂O₃ than in In-rich films, and HSE06's 35% (from seven and eight levels), so both probably understate a fall in levels with Ga. Shallow forms may ionise in a larger cell, and are commonest in films with little Ga. We found no measured thermodynamic level or formation energy of this defect in an amorphous film, so those and their trends with composition are unchecked. HSE06's gap of amorphous InGaZnO₄ is 21% under measured ones, and DD-PBE0's and HISS's are 8 to 9% over."], "members": [{"member": "In:Ga:Zn = 0:1:0, cooled at 10 K/ps", "note": "Of 8 sites.", "r²SCAN": 50.0, "HSE06": 100.0, "DD-PBE0": 100.0, "HISS": 100.0}, {"member": "In:Ga:Zn = 0:5:1, cooled at 10 K/ps", "note": "Of 8 sites.", "r²SCAN": 25.0, "HSE06": 88.0, "DD-PBE0": 100.0, "HISS": 100.0}, {"member": "In:Ga:Zn = 0:2:1, cooled at 10 K/ps", "note": "Of 8 sites.", "r²SCAN": 25.0, "HSE06": 62.0, "DD-PBE0": 100.0, "HISS": 100.0}, {"member": "In:Ga:Zn = 0:1:1, cooled at 10 K/ps", "note": "Of 8 sites.", "r²SCAN": 38.0, "HSE06": 62.0, "DD-PBE0": 100.0, "HISS": 88.0}, {"member": "In:Ga:Zn = 0:1:2, cooled at 30 K/ps", "note": "Of 7 sites.", "r²SCAN": 29.0, "HSE06": 43.0, "DD-PBE0": 100.0, "HISS": 86.0}, {"member": "In:Ga:Zn = 0:1:5, cooled at 30 K/ps", "note": "Of 7 sites.", "r²SCAN": 29.0, "HSE06": 43.0, "DD-PBE0": 100.0, "HISS": 86.0}], "agreement": {"margin": 26.0, "all methods": {"on_each_member's_sign": {"agree": 4, "disagree": 0, "too_close_to_tell": 2}, "on_each_pair's_order": {"agree": 0, "disagree": 0, "too_close_to_tell": 15}}, "HSE06 against r²SCAN": {"on_each_member's_sign": {"agree": 4, "disagree": 0, "too_close_to_tell": 2}, "on_each_pair's_order": {"agree": 0, "disagree": 0, "too_close_to_tell": 15}, "mean_difference": 33.7, "mean_absolute_difference_as_percent_of_the_mean_size": 103.1, "mean_absolute_difference_in_changes_between_members_as_percent_of_their_mean_size": null}, "DD-PBE0 against r²SCAN": {"on_each_member's_sign": {"agree": 4, "disagree": 0, "too_close_to_tell": 2}, "on_each_pair's_order": {"agree": 0, "disagree": 0, "too_close_to_tell": 15}, "mean_difference": 67.3, "mean_absolute_difference_as_percent_of_the_mean_size": 206.1, "mean_absolute_difference_in_changes_between_members_as_percent_of_their_mean_size": null}, "HISS against r²SCAN": {"on_each_member's_sign": {"agree": 4, "disagree": 0, "too_close_to_tell": 2}, "on_each_pair's_order": {"agree": 0, "disagree": 0, "too_close_to_tell": 15}, "mean_difference": 60.7, "mean_absolute_difference_as_percent_of_the_mean_size": 185.7, "mean_absolute_difference_in_changes_between_members_as_percent_of_their_mean_size": null}}}, {"quantity": "the mean over sites of the level (+2/0) from the conduction edge, in eV", "methods_and_checks": ["Plane-wave PAW DFT, in periodic amorphous cells of about 72 metal atoms that a learned potential quenched and r²SCAN relaxed. r²SCAN found the structures, and the hybrids are single points there. DD-PBE0 has 1/ε∞ of exact exchange, and HISS is a double range-separated hybrid. \"HSE06, relaxed\" is no single point, but has each structure converged again in HSE06. At each charge DFT relaxed starting structures about the site, and for a full shell that stayed there a learned potential proposed more. The lowest form at the site was taken, which needn't be the lowest in the cell. Where hops were searched, it then settled, step by step, into any lower minimum that it reaches with its electrons kept, either over less than 0.2 eV or, if that minimum is no hop away, by a way no higher than its lowest hop. Values are for the settled form unless they say otherwise. At charge 0 only forms with both H on metals were searched, and others may lie lower. At +2, which was searched less widely, the pair is H₂, or one H on metal with a hydroxyl near it. A formation energy has the Fermi level at the conduction edge, counts O from ½O₂ and H from ½H₂ at rest, and has Kumagai and Oba's correction for a charge's images. A level (q/q′) is the Fermi level at which those charges tie. Levels are counted from the same method's conduction edge in the perfect cell, with its atoms at rest, so a negative one is in the gap and a positive one in the band. A site that has no such form, as one that traps nothing, has no value. Two sites of a cell that give the same values, as where they lead to one form, count once. The methods share their sites, so they can agree on a difference that is only the sites' scatter, and the margin is only about one standard error of a difference. From each method's conduction edge, 29 levels lay on average 0.57 eV higher in r²SCAN than in the RPA with G₀W₀'s edge, and 0.40 higher in HSE06 (19 and 14% of G₀W₀'s gap). DD-PBE0's and HISS's differed from the RPA's by 2 and 5% of it (root mean squares), though their gaps are 17% wider. In a larger sample r²SCAN's offset from the RPA was about 60% greater in Ga₂O₃ than in In-rich films, and HSE06's 35% (from seven and eight levels), so both probably understate a fall in levels with Ga. Shallow forms may ionise in a larger cell, and are commonest in films with little Ga. We found no measured thermodynamic level or formation energy of this defect in an amorphous film, so those and their trends with composition are unchecked. HSE06's gap of amorphous InGaZnO₄ is 21% under measured ones, and DD-PBE0's and HISS's are 8 to 9% over."], "members": [{"member": "In:Ga:Zn = 0:1:0, cooled at 10 K/ps", "note": "Over 8 of 8 sites, with a standard error of about 0.03.", "r²SCAN": 0.03, "HSE06": -0.21, "DD-PBE0": -0.75, "HISS": -0.63, "HSE06, relaxed": -0.23}, {"member": "In:Ga:Zn = 0:5:1, cooled at 10 K/ps", "note": "Over 8 of 8 sites, with a standard error of about 0.09.", "r²SCAN": 0.11, "HSE06": -0.12, "DD-PBE0": -0.67, "HISS": -0.51, "HSE06, relaxed": -0.15}, {"member": "In:Ga:Zn = 0:2:1, cooled at 10 K/ps", "note": "Over 8 of 8 sites, with a standard error of about 0.09.", "r²SCAN": 0.18, "HSE06": -0.07, "DD-PBE0": -0.62, "HISS": -0.44, "HSE06, relaxed": -0.09}, {"member": "In:Ga:Zn = 0:1:1, cooled at 10 K/ps", "note": "Over 8 of 8 sites, with a standard error of about 0.10.", "r²SCAN": 0.2, "HSE06": -0.03, "DD-PBE0": -0.55, "HISS": -0.4, "HSE06, relaxed": -0.05}, {"member": "In:Ga:Zn = 0:1:2, cooled at 30 K/ps", "note": "Over 7 of 7 sites, with a standard error of about 0.12.", "r²SCAN": 0.2, "HSE06": -0.05, "DD-PBE0": -0.56, "HISS": -0.41, "HSE06, relaxed": -0.06}, {"member": "In:Ga:Zn = 0:1:5, cooled at 30 K/ps", "note": "Over 7 of 7 sites, with a standard error of about 0.12.", "r²SCAN": 0.21, "HSE06": -0.02, "DD-PBE0": -0.47, "HISS": -0.4, "HSE06, relaxed": -0.03}], "agreement": {"margin": 0.17, "all methods": {"on_each_member's_sign": {"agree": 0, "disagree": 4, "too_close_to_tell": 2}, "on_each_pair's_order": {"agree": 1, "disagree": 0, "too_close_to_tell": 14}}, "HSE06 against r²SCAN": {"on_each_member's_sign": {"agree": 0, "disagree": 0, "too_close_to_tell": 6}, "on_each_pair's_order": {"agree": 1, "disagree": 0, "too_close_to_tell": 14}, "mean_difference": -0.238, "mean_absolute_difference_as_percent_of_the_mean_size": null, "mean_absolute_difference_in_changes_between_members_as_percent_of_their_mean_size": null}, "DD-PBE0 against r²SCAN": {"on_each_member's_sign": {"agree": 0, "disagree": 4, "too_close_to_tell": 2}, "on_each_pair's_order": {"agree": 1, "disagree": 0, "too_close_to_tell": 14}, "mean_difference": -0.758, "mean_absolute_difference_as_percent_of_the_mean_size": null, "mean_absolute_difference_in_changes_between_members_as_percent_of_their_mean_size": null}, "HISS against r²SCAN": {"on_each_member's_sign": {"agree": 0, "disagree": 4, "too_close_to_tell": 2}, "on_each_pair's_order": {"agree": 1, "disagree": 0, "too_close_to_tell": 14}, "mean_difference": -0.62, "mean_absolute_difference_as_percent_of_the_mean_size": null, "mean_absolute_difference_in_changes_between_members_as_percent_of_their_mean_size": null}, "HSE06, relaxed against r²SCAN": {"on_each_member's_sign": {"agree": 0, "disagree": 0, "too_close_to_tell": 6}, "on_each_pair's_order": {"agree": 1, "disagree": 0, "too_close_to_tell": 14}, "mean_difference": -0.257, "mean_absolute_difference_as_percent_of_the_mean_size": null, "mean_absolute_difference_in_changes_between_members_as_percent_of_their_mean_size": null}}}, {"quantity": "the mean over sites of the level (+2/0) from the conduction edge once each charge has made the most downhill of its lowest few hops, if any, in eV", "methods_and_checks": ["Plane-wave PAW DFT, in periodic amorphous cells of about 72 metal atoms that a learned potential quenched and r²SCAN relaxed. r²SCAN found the structures, and the hybrids are single points there. DD-PBE0 has 1/ε∞ of exact exchange, and HISS is a double range-separated hybrid. \"HSE06, relaxed\" is no single point, but has each structure converged again in HSE06. At each charge DFT relaxed starting structures about the site, and for a full shell that stayed there a learned potential proposed more. The lowest form at the site was taken, which needn't be the lowest in the cell. Where hops were searched, it then settled, step by step, into any lower minimum that it reaches with its electrons kept, either over less than 0.2 eV or, if that minimum is no hop away, by a way no higher than its lowest hop. Values are for the settled form unless they say otherwise. At charge 0 only forms with both H on metals were searched, and others may lie lower. At +2, which was searched less widely, the pair is H₂, or one H on metal with a hydroxyl near it. A formation energy has the Fermi level at the conduction edge, counts O from ½O₂ and H from ½H₂ at rest, and has Kumagai and Oba's correction for a charge's images. A level (q/q′) is the Fermi level at which those charges tie. Levels are counted from the same method's conduction edge in the perfect cell, with its atoms at rest, so a negative one is in the gap and a positive one in the band. A site that has no such form, as one that traps nothing, has no value. Two sites of a cell that give the same values, as where they lead to one form, count once. The methods share their sites, so they can agree on a difference that is only the sites' scatter, and the margin is only about one standard error of a difference. From each method's conduction edge, 29 levels lay on average 0.57 eV higher in r²SCAN than in the RPA with G₀W₀'s edge, and 0.40 higher in HSE06 (19 and 14% of G₀W₀'s gap). DD-PBE0's and HISS's differed from the RPA's by 2 and 5% of it (root mean squares), though their gaps are 17% wider. In a larger sample r²SCAN's offset from the RPA was about 60% greater in Ga₂O₃ than in In-rich films, and HSE06's 35% (from seven and eight levels), so both probably understate a fall in levels with Ga. Shallow forms may ionise in a larger cell, and are commonest in films with little Ga. We found no measured thermodynamic level or formation energy of this defect in an amorphous film, so those and their trends with composition are unchecked. HSE06's gap of amorphous InGaZnO₄ is 21% under measured ones, and DD-PBE0's and HISS's are 8 to 9% over."], "members": [{"member": "In:Ga:Zn = 0:1:0, cooled at 10 K/ps", "note": "Over 8 of 8 sites, with a standard error of about 0.04.", "r²SCAN": -0.07, "HSE06": -0.31, "DD-PBE0": -0.84, "HISS": -0.71, "HSE06, relaxed": -0.33}, {"member": "In:Ga:Zn = 0:5:1, cooled at 10 K/ps", "note": "Over 8 of 8 sites, with a standard error of about 0.11.", "r²SCAN": -0.02, "HSE06": -0.26, "DD-PBE0": -0.8, "HISS": -0.64, "HSE06, relaxed": -0.28}, {"member": "In:Ga:Zn = 0:2:1, cooled at 10 K/ps", "note": "Over 7 of 8 sites, with a standard error of about 0.13.", "r²SCAN": 0.14, "HSE06": -0.12, "DD-PBE0": -0.69, "HISS": -0.52, "HSE06, relaxed": -0.14}, {"member": "In:Ga:Zn = 0:1:1, cooled at 10 K/ps", "note": "Over 8 of 8 sites, with a standard error of about 0.07.", "r²SCAN": 0.1, "HSE06": -0.15, "DD-PBE0": -0.66, "HISS": -0.49, "HSE06, relaxed": -0.16}, {"member": "In:Ga:Zn = 0:1:2, cooled at 30 K/ps", "note": "Over 7 of 7 sites, with a standard error of about 0.11.", "r²SCAN": 0.15, "HSE06": -0.1, "DD-PBE0": -0.6, "HISS": -0.43, "HSE06, relaxed": -0.11}, {"member": "In:Ga:Zn = 0:1:5, cooled at 30 K/ps", "note": "Over 7 of 7 sites, with a standard error of about 0.12.", "r²SCAN": 0.19, "HSE06": -0.04, "DD-PBE0": -0.49, "HISS": -0.41, "HSE06, relaxed": -0.06}], "agreement": {"margin": 0.18, "all methods": {"on_each_member's_sign": {"agree": 0, "disagree": 1, "too_close_to_tell": 5}, "on_each_pair's_order": {"agree": 3, "disagree": 0, "too_close_to_tell": 12}}, "HSE06 against r²SCAN": {"on_each_member's_sign": {"agree": 0, "disagree": 0, "too_close_to_tell": 6}, "on_each_pair's_order": {"agree": 4, "disagree": 0, "too_close_to_tell": 11}, "mean_difference": -0.245, "mean_absolute_difference_as_percent_of_the_mean_size": null, "mean_absolute_difference_in_changes_between_members_as_percent_of_their_mean_size": null}, "DD-PBE0 against r²SCAN": {"on_each_member's_sign": {"agree": 0, "disagree": 1, "too_close_to_tell": 5}, "on_each_pair's_order": {"agree": 3, "disagree": 0, "too_close_to_tell": 12}, "mean_difference": -0.762, "mean_absolute_difference_as_percent_of_the_mean_size": null, "mean_absolute_difference_in_changes_between_members_as_percent_of_their_mean_size": null}, "HISS against r²SCAN": {"on_each_member's_sign": {"agree": 0, "disagree": 1, "too_close_to_tell": 5}, "on_each_pair's_order": {"agree": 4, "disagree": 0, "too_close_to_tell": 11}, "mean_difference": -0.615, "mean_absolute_difference_as_percent_of_the_mean_size": null, "mean_absolute_difference_in_changes_between_members_as_percent_of_their_mean_size": null}, "HSE06, relaxed against r²SCAN": {"on_each_member's_sign": {"agree": 0, "disagree": 0, "too_close_to_tell": 6}, "on_each_pair's_order": {"agree": 4, "disagree": 0, "too_close_to_tell": 11}, "mean_difference": -0.262, "mean_absolute_difference_as_percent_of_the_mean_size": null, "mean_absolute_difference_in_changes_between_members_as_percent_of_their_mean_size": null}}}, {"quantity": "the mean over sites of the formation energy at charge +2, in eV", "methods_and_checks": ["Plane-wave PAW DFT, in periodic amorphous cells of about 72 metal atoms that a learned potential quenched and r²SCAN relaxed. r²SCAN found the structures, and the hybrids are single points there. DD-PBE0 has 1/ε∞ of exact exchange, and HISS is a double range-separated hybrid. \"HSE06, relaxed\" is no single point, but has each structure converged again in HSE06. At each charge DFT relaxed starting structures about the site, and for a full shell that stayed there a learned potential proposed more. The lowest form at the site was taken, which needn't be the lowest in the cell. Where hops were searched, it then settled, step by step, into any lower minimum that it reaches with its electrons kept, either over less than 0.2 eV or, if that minimum is no hop away, by a way no higher than its lowest hop. Values are for the settled form unless they say otherwise. At charge 0 only forms with both H on metals were searched, and others may lie lower. At +2, which was searched less widely, the pair is H₂, or one H on metal with a hydroxyl near it. A formation energy has the Fermi level at the conduction edge, counts O from ½O₂ and H from ½H₂ at rest, and has Kumagai and Oba's correction for a charge's images. A level (q/q′) is the Fermi level at which those charges tie. Levels are counted from the same method's conduction edge in the perfect cell, with its atoms at rest, so a negative one is in the gap and a positive one in the band. A site that has no such form, as one that traps nothing, has no value. Two sites of a cell that give the same values, as where they lead to one form, count once. The methods share their sites, so they can agree on a difference that is only the sites' scatter, and the margin is only about one standard error of a difference. From each method's conduction edge, 29 levels lay on average 0.57 eV higher in r²SCAN than in the RPA with G₀W₀'s edge, and 0.40 higher in HSE06 (19 and 14% of G₀W₀'s gap). DD-PBE0's and HISS's differed from the RPA's by 2 and 5% of it (root mean squares), though their gaps are 17% wider. In a larger sample r²SCAN's offset from the RPA was about 60% greater in Ga₂O₃ than in In-rich films, and HSE06's 35% (from seven and eight levels), so both probably understate a fall in levels with Ga. Shallow forms may ionise in a larger cell, and are commonest in films with little Ga. We found no measured thermodynamic level or formation energy of this defect in an amorphous film, so those and their trends with composition are unchecked. HSE06's gap of amorphous InGaZnO₄ is 21% under measured ones, and DD-PBE0's and HISS's are 8 to 9% over."], "members": [{"member": "In:Ga:Zn = 0:1:0, cooled at 10 K/ps", "note": "Over 8 of 8 sites, with a standard error of about 0.09.", "r²SCAN": 4.49, "HSE06": 4.87, "DD-PBE0": 6.02, "HISS": 5.98, "HSE06, relaxed": 4.93}, {"member": "In:Ga:Zn = 0:5:1, cooled at 10 K/ps", "note": "Over 8 of 8 sites, with a standard error of about 0.22.", "r²SCAN": 3.94, "HSE06": 4.31, "DD-PBE0": 5.42, "HISS": 5.26, "HSE06, relaxed": 4.35}, {"member": "In:Ga:Zn = 0:2:1, cooled at 10 K/ps", "note": "Over 8 of 8 sites, with a standard error of about 0.21.", "r²SCAN": 3.85, "HSE06": 4.27, "DD-PBE0": 5.43, "HISS": 5.27, "HSE06, relaxed": 4.32}, {"member": "In:Ga:Zn = 0:1:1, cooled at 10 K/ps", "note": "Over 8 of 8 sites, with a standard error of about 0.19.", "r²SCAN": 3.64, "HSE06": 4.08, "DD-PBE0": 5.17, "HISS": 5.07, "HSE06, relaxed": 4.11}, {"member": "In:Ga:Zn = 0:1:2, cooled at 30 K/ps", "note": "Over 7 of 7 sites, with a standard error of about 0.24.", "r²SCAN": 3.31, "HSE06": 3.73, "DD-PBE0": 4.78, "HISS": 4.66, "HSE06, relaxed": 3.75}, {"member": "In:Ga:Zn = 0:1:5, cooled at 30 K/ps", "note": "Over 7 of 7 sites, with a standard error of about 0.13.", "r²SCAN": 2.88, "HSE06": 3.28, "DD-PBE0": 4.21, "HISS": 4.22, "HSE06, relaxed": 3.31}], "agreement": {"margin": 0.34, "all methods": {"on_each_member's_sign": {"agree": 6, "disagree": 0}, "on_each_pair's_order": {"agree": 11, "disagree": 0, "too_close_to_tell": 4}}, "HSE06 against r²SCAN": {"on_each_member's_sign": {"agree": 6, "disagree": 0}, "on_each_pair's_order": {"agree": 11, "disagree": 0, "too_close_to_tell": 4}, "mean_difference": 0.405, "mean_absolute_difference_as_percent_of_the_mean_size": 11.0, "mean_absolute_difference_in_changes_between_members_as_percent_of_their_mean_size": 4.8}, "DD-PBE0 against r²SCAN": {"on_each_member's_sign": {"agree": 6, "disagree": 0}, "on_each_pair's_order": {"agree": 11, "disagree": 0, "too_close_to_tell": 4}, "mean_difference": 1.49, "mean_absolute_difference_as_percent_of_the_mean_size": 40.3, "mean_absolute_difference_in_changes_between_members_as_percent_of_their_mean_size": 14.6}, "HISS against r²SCAN": {"on_each_member's_sign": {"agree": 6, "disagree": 0}, "on_each_pair's_order": {"agree": 11, "disagree": 0, "too_close_to_tell": 4}, "mean_difference": 1.39, "mean_absolute_difference_as_percent_of_the_mean_size": 37.8, "mean_absolute_difference_in_changes_between_members_as_percent_of_their_mean_size": 11.7}, "HSE06, relaxed against r²SCAN": {"on_each_member's_sign": {"agree": 6, "disagree": 0}, "on_each_pair's_order": {"agree": 11, "disagree": 0, "too_close_to_tell": 4}, "mean_difference": 0.443, "mean_absolute_difference_as_percent_of_the_mean_size": 12.0, "mean_absolute_difference_in_changes_between_members_as_percent_of_their_mean_size": 4.1}}}, {"quantity": "the mean over sites of the formation energy at charge 0, in eV", "methods_and_checks": ["Plane-wave PAW DFT, in periodic amorphous cells of about 72 metal atoms that a learned potential quenched and r²SCAN relaxed. r²SCAN found the structures, and the hybrids are single points there. DD-PBE0 has 1/ε∞ of exact exchange, and HISS is a double range-separated hybrid. \"HSE06, relaxed\" is no single point, but has each structure converged again in HSE06. At each charge DFT relaxed starting structures about the site, and for a full shell that stayed there a learned potential proposed more. The lowest form at the site was taken, which needn't be the lowest in the cell. Where hops were searched, it then settled, step by step, into any lower minimum that it reaches with its electrons kept, either over less than 0.2 eV or, if that minimum is no hop away, by a way no higher than its lowest hop. Values are for the settled form unless they say otherwise. At charge 0 only forms with both H on metals were searched, and others may lie lower. At +2, which was searched less widely, the pair is H₂, or one H on metal with a hydroxyl near it. A formation energy has the Fermi level at the conduction edge, counts O from ½O₂ and H from ½H₂ at rest, and has Kumagai and Oba's correction for a charge's images. A level (q/q′) is the Fermi level at which those charges tie. Levels are counted from the same method's conduction edge in the perfect cell, with its atoms at rest, so a negative one is in the gap and a positive one in the band. A site that has no such form, as one that traps nothing, has no value. Two sites of a cell that give the same values, as where they lead to one form, count once. The methods share their sites, so they can agree on a difference that is only the sites' scatter, and the margin is only about one standard error of a difference. From each method's conduction edge, 29 levels lay on average 0.57 eV higher in r²SCAN than in the RPA with G₀W₀'s edge, and 0.40 higher in HSE06 (19 and 14% of G₀W₀'s gap). DD-PBE0's and HISS's differed from the RPA's by 2 and 5% of it (root mean squares), though their gaps are 17% wider. In a larger sample r²SCAN's offset from the RPA was about 60% greater in Ga₂O₃ than in In-rich films, and HSE06's 35% (from seven and eight levels), so both probably understate a fall in levels with Ga. Shallow forms may ionise in a larger cell, and are commonest in films with little Ga. We found no measured thermodynamic level or formation energy of this defect in an amorphous film, so those and their trends with composition are unchecked. HSE06's gap of amorphous InGaZnO₄ is 21% under measured ones, and DD-PBE0's and HISS's are 8 to 9% over."], "members": [{"member": "In:Ga:Zn = 0:1:0, cooled at 10 K/ps", "note": "Over 8 of 8 sites, with a standard error of about 0.10.", "r²SCAN": 4.54, "HSE06": 4.46, "DD-PBE0": 4.51, "HISS": 4.72, "HSE06, relaxed": 4.46}, {"member": "In:Ga:Zn = 0:5:1, cooled at 10 K/ps", "note": "Over 8 of 8 sites, with a standard error of about 0.23.", "r²SCAN": 4.15, "HSE06": 4.06, "DD-PBE0": 4.09, "HISS": 4.24, "HSE06, relaxed": 4.06}, {"member": "In:Ga:Zn = 0:2:1, cooled at 10 K/ps", "note": "Over 8 of 8 sites, with a standard error of about 0.09.", "r²SCAN": 4.2, "HSE06": 4.14, "DD-PBE0": 4.19, "HISS": 4.4, "HSE06, relaxed": 4.14}, {"member": "In:Ga:Zn = 0:1:1, cooled at 10 K/ps", "note": "Over 8 of 8 sites, with a standard error of about 0.14.", "r²SCAN": 4.05, "HSE06": 4.02, "DD-PBE0": 4.06, "HISS": 4.27, "HSE06, relaxed": 4.01}, {"member": "In:Ga:Zn = 0:1:2, cooled at 30 K/ps", "note": "Over 7 of 7 sites, with a standard error of about 0.15.", "r²SCAN": 3.7, "HSE06": 3.63, "DD-PBE0": 3.66, "HISS": 3.84, "HSE06, relaxed": 3.63}, {"member": "In:Ga:Zn = 0:1:5, cooled at 30 K/ps", "note": "Over 7 of 7 sites, with a standard error of about 0.24.", "r²SCAN": 3.31, "HSE06": 3.25, "DD-PBE0": 3.27, "HISS": 3.43, "HSE06, relaxed": 3.25}], "agreement": {"margin": 0.34, "all methods": {"on_each_member's_sign": {"agree": 6, "disagree": 0}, "on_each_pair's_order": {"agree": 11, "disagree": 0, "too_close_to_tell": 4}}, "HSE06 against r²SCAN": {"on_each_member's_sign": {"agree": 6, "disagree": 0}, "on_each_pair's_order": {"agree": 11, "disagree": 0, "too_close_to_tell": 4}, "mean_difference": -0.065, "mean_absolute_difference_as_percent_of_the_mean_size": 1.6, "mean_absolute_difference_in_changes_between_members_as_percent_of_their_mean_size": 4.8}, "DD-PBE0 against r²SCAN": {"on_each_member's_sign": {"agree": 6, "disagree": 0}, "on_each_pair's_order": {"agree": 11, "disagree": 0, "too_close_to_tell": 4}, "mean_difference": -0.0283, "mean_absolute_difference_as_percent_of_the_mean_size": 0.8, "mean_absolute_difference_in_changes_between_members_as_percent_of_their_mean_size": 5.8}, "HISS against r²SCAN": {"on_each_member's_sign": {"agree": 6, "disagree": 0}, "on_each_pair's_order": {"agree": 11, "disagree": 0, "too_close_to_tell": 4}, "mean_difference": 0.158, "mean_absolute_difference_as_percent_of_the_mean_size": 4.0, "mean_absolute_difference_in_changes_between_members_as_percent_of_their_mean_size": 12.0}, "HSE06, relaxed against r²SCAN": {"on_each_member's_sign": {"agree": 6, "disagree": 0}, "on_each_pair's_order": {"agree": 11, "disagree": 0, "too_close_to_tell": 4}, "mean_difference": -0.0667, "mean_absolute_difference_as_percent_of_the_mean_size": 1.7, "mean_absolute_difference_in_changes_between_members_as_percent_of_their_mean_size": 4.1}}}, {"quantity": "the mean over sites of the energy of filling the same site's vacancy from H₂, from charge 0 to 0, for each H and with electrons at the conduction edge, in eV", "methods_and_checks": ["Plane-wave PAW DFT, in periodic amorphous cells of about 72 metal atoms that a learned potential quenched and r²SCAN relaxed. r²SCAN found the structures, and the hybrids are single points there. DD-PBE0 has 1/ε∞ of exact exchange, and HISS is a double range-separated hybrid. \"HSE06, relaxed\" is no single point, but has each structure converged again in HSE06. At each charge DFT relaxed starting structures about the site, and for a full shell that stayed there a learned potential proposed more. The lowest form at the site was taken, which needn't be the lowest in the cell. Where hops were searched, it then settled, step by step, into any lower minimum that it reaches with its electrons kept, either over less than 0.2 eV or, if that minimum is no hop away, by a way no higher than its lowest hop. Values are for the settled form unless they say otherwise. At charge 0 only forms with both H on metals were searched, and others may lie lower. At +2, which was searched less widely, the pair is H₂, or one H on metal with a hydroxyl near it. A formation energy has the Fermi level at the conduction edge, counts O from ½O₂ and H from ½H₂ at rest, and has Kumagai and Oba's correction for a charge's images. A level (q/q′) is the Fermi level at which those charges tie. Levels are counted from the same method's conduction edge in the perfect cell, with its atoms at rest, so a negative one is in the gap and a positive one in the band. A site that has no such form, as one that traps nothing, has no value. Two sites of a cell that give the same values, as where they lead to one form, count once. The methods share their sites, so they can agree on a difference that is only the sites' scatter, and the margin is only about one standard error of a difference. From each method's conduction edge, 29 levels lay on average 0.57 eV higher in r²SCAN than in the RPA with G₀W₀'s edge, and 0.40 higher in HSE06 (19 and 14% of G₀W₀'s gap). DD-PBE0's and HISS's differed from the RPA's by 2 and 5% of it (root mean squares), though their gaps are 17% wider. In a larger sample r²SCAN's offset from the RPA was about 60% greater in Ga₂O₃ than in In-rich films, and HSE06's 35% (from seven and eight levels), so both probably understate a fall in levels with Ga. Shallow forms may ionise in a larger cell, and are commonest in films with little Ga. We found no measured thermodynamic level or formation energy of this defect in an amorphous film, so those and their trends with composition are unchecked. HSE06's gap of amorphous InGaZnO₄ is 21% under measured ones, and DD-PBE0's and HISS's are 8 to 9% over."], "members": [{"member": "In:Ga:Zn = 0:1:0, cooled at 10 K/ps", "note": "Over 7 of 8 sites, with a standard error of about 0.03.", "r²SCAN": 0.22, "HSE06": 0.27, "DD-PBE0": 0.24, "HISS": 0.2, "HSE06, relaxed": 0.27}, {"member": "In:Ga:Zn = 0:5:1, cooled at 10 K/ps", "note": "Over 7 of 8 sites, with a standard error of about 0.12.", "r²SCAN": 0.19, "HSE06": 0.25, "DD-PBE0": 0.23, "HISS": 0.21, "HSE06, relaxed": 0.25}, {"member": "In:Ga:Zn = 0:2:1, cooled at 10 K/ps", "note": "Over 6 of 8 sites, with a standard error of about 0.06.", "r²SCAN": 0.04, "HSE06": 0.09, "DD-PBE0": 0.05, "HISS": 0.01, "HSE06, relaxed": 0.09}, {"member": "In:Ga:Zn = 0:1:1, cooled at 10 K/ps", "note": "Over 8 of 8 sites, with a standard error of about 0.10.", "r²SCAN": 0.05, "HSE06": 0.1, "DD-PBE0": 0.07, "HISS": 0.02, "HSE06, relaxed": 0.1}, {"member": "In:Ga:Zn = 0:1:2, cooled at 30 K/ps", "note": "Over 6 of 7 sites, with a standard error of about 0.10.", "r²SCAN": -0.03, "HSE06": 0.01, "DD-PBE0": -0.03, "HISS": -0.08, "HSE06, relaxed": 0.01}, {"member": "In:Ga:Zn = 0:1:5, cooled at 30 K/ps", "note": "Over 6 of 7 sites, with a standard error of about 0.10.", "r²SCAN": -0.14, "HSE06": -0.1, "DD-PBE0": -0.14, "HISS": -0.23, "HSE06, relaxed": -0.1}], "agreement": {"margin": 0.16, "all methods": {"on_each_member's_sign": {"agree": 2, "disagree": 0, "too_close_to_tell": 4}, "on_each_pair's_order": {"agree": 8, "disagree": 0, "too_close_to_tell": 7}}, "HSE06 against r²SCAN": {"on_each_member's_sign": {"agree": 2, "disagree": 0, "too_close_to_tell": 4}, "on_each_pair's_order": {"agree": 8, "disagree": 0, "too_close_to_tell": 7}, "mean_difference": 0.0483, "mean_absolute_difference_as_percent_of_the_mean_size": null, "mean_absolute_difference_in_changes_between_members_as_percent_of_their_mean_size": 5.3}, "DD-PBE0 against r²SCAN": {"on_each_member's_sign": {"agree": 2, "disagree": 0, "too_close_to_tell": 4}, "on_each_pair's_order": {"agree": 8, "disagree": 0, "too_close_to_tell": 7}, "mean_difference": 0.015, "mean_absolute_difference_as_percent_of_the_mean_size": null, "mean_absolute_difference_in_changes_between_members_as_percent_of_their_mean_size": 10.9}, "HISS against r²SCAN": {"on_each_member's_sign": {"agree": 2, "disagree": 0, "too_close_to_tell": 4}, "on_each_pair's_order": {"agree": 8, "disagree": 0, "too_close_to_tell": 7}, "mean_difference": -0.0333, "mean_absolute_difference_as_percent_of_the_mean_size": null, "mean_absolute_difference_in_changes_between_members_as_percent_of_their_mean_size": 25.9}, "HSE06, relaxed against r²SCAN": {"on_each_member's_sign": {"agree": 2, "disagree": 0, "too_close_to_tell": 4}, "on_each_pair's_order": {"agree": 8, "disagree": 0, "too_close_to_tell": 7}, "mean_difference": 0.0483, "mean_absolute_difference_as_percent_of_the_mean_size": null, "mean_absolute_difference_in_changes_between_members_as_percent_of_their_mean_size": 5.3}}}, {"quantity": "the mean over sites of the energy of filling the same site's vacancy from H₂, from charge +2 to 0, for each H and with electrons at the conduction edge, in eV", "methods_and_checks": ["Plane-wave PAW DFT, in periodic amorphous cells of about 72 metal atoms that a learned potential quenched and r²SCAN relaxed. r²SCAN found the structures, and the hybrids are single points there. DD-PBE0 has 1/ε∞ of exact exchange, and HISS is a double range-separated hybrid. \"HSE06, relaxed\" is no single point, but has each structure converged again in HSE06. At each charge DFT relaxed starting structures about the site, and for a full shell that stayed there a learned potential proposed more. The lowest form at the site was taken, which needn't be the lowest in the cell. Where hops were searched, it then settled, step by step, into any lower minimum that it reaches with its electrons kept, either over less than 0.2 eV or, if that minimum is no hop away, by a way no higher than its lowest hop. Values are for the settled form unless they say otherwise. At charge 0 only forms with both H on metals were searched, and others may lie lower. At +2, which was searched less widely, the pair is H₂, or one H on metal with a hydroxyl near it. A formation energy has the Fermi level at the conduction edge, counts O from ½O₂ and H from ½H₂ at rest, and has Kumagai and Oba's correction for a charge's images. A level (q/q′) is the Fermi level at which those charges tie. Levels are counted from the same method's conduction edge in the perfect cell, with its atoms at rest, so a negative one is in the gap and a positive one in the band. A site that has no such form, as one that traps nothing, has no value. Two sites of a cell that give the same values, as where they lead to one form, count once. The methods share their sites, so they can agree on a difference that is only the sites' scatter, and the margin is only about one standard error of a difference. From each method's conduction edge, 29 levels lay on average 0.57 eV higher in r²SCAN than in the RPA with G₀W₀'s edge, and 0.40 higher in HSE06 (19 and 14% of G₀W₀'s gap). DD-PBE0's and HISS's differed from the RPA's by 2 and 5% of it (root mean squares), though their gaps are 17% wider. In a larger sample r²SCAN's offset from the RPA was about 60% greater in Ga₂O₃ than in In-rich films, and HSE06's 35% (from seven and eight levels), so both probably understate a fall in levels with Ga. Shallow forms may ionise in a larger cell, and are commonest in films with little Ga. We found no measured thermodynamic level or formation energy of this defect in an amorphous film, so those and their trends with composition are unchecked. HSE06's gap of amorphous InGaZnO₄ is 21% under measured ones, and DD-PBE0's and HISS's are 8 to 9% over."], "members": [{"member": "In:Ga:Zn = 0:1:0, cooled at 10 K/ps", "note": "Over 7 of 8 sites, with a standard error of about 0.15.", "r²SCAN": -0.5, "HSE06": -0.7, "DD-PBE0": -1.25, "HISS": -1.12, "HSE06, relaxed": -0.73}, {"member": "In:Ga:Zn = 0:5:1, cooled at 10 K/ps", "note": "Over 6 of 8 sites, with a standard error of about 0.13.", "r²SCAN": -0.15, "HSE06": -0.35, "DD-PBE0": -0.92, "HISS": -0.78, "HSE06, relaxed": -0.38}, {"member": "In:Ga:Zn = 0:2:1, cooled at 10 K/ps", "note": "Over 5 of 8 sites, with a standard error of about 0.10.", "r²SCAN": -0.19, "HSE06": -0.42, "DD-PBE0": -1.0, "HISS": -0.85, "HSE06, relaxed": -0.44}, {"member": "In:Ga:Zn = 0:1:1, cooled at 10 K/ps", "note": "Over 8 of 8 sites, with a standard error of about 0.11.", "r²SCAN": -0.32, "HSE06": -0.55, "DD-PBE0": -1.08, "HISS": -0.94, "HSE06, relaxed": -0.56}, {"member": "In:Ga:Zn = 0:1:2, cooled at 30 K/ps", "note": "Over 6 of 7 sites, with a standard error of about 0.14.", "r²SCAN": -0.18, "HSE06": -0.42, "DD-PBE0": -0.96, "HISS": -0.84, "HSE06, relaxed": -0.43}, {"member": "In:Ga:Zn = 0:1:5, cooled at 30 K/ps", "note": "Over 6 of 7 sites, with a standard error of about 0.14.", "r²SCAN": -0.29, "HSE06": -0.53, "DD-PBE0": -1.01, "HISS": -0.99, "HSE06, relaxed": -0.55}], "agreement": {"margin": 0.21, "all methods": {"on_each_member's_sign": {"agree": 3, "disagree": 0, "too_close_to_tell": 3}, "on_each_pair's_order": {"agree": 3, "disagree": 0, "too_close_to_tell": 12}}, "HSE06 against r²SCAN": {"on_each_member's_sign": {"agree": 3, "disagree": 0, "too_close_to_tell": 3}, "on_each_pair's_order": {"agree": 3, "disagree": 0, "too_close_to_tell": 12}, "mean_difference": -0.223, "mean_absolute_difference_as_percent_of_the_mean_size": 82.2, "mean_absolute_difference_in_changes_between_members_as_percent_of_their_mean_size": null}, "DD-PBE0 against r²SCAN": {"on_each_member's_sign": {"agree": 3, "disagree": 0, "too_close_to_tell": 3}, "on_each_pair's_order": {"agree": 3, "disagree": 0, "too_close_to_tell": 12}, "mean_difference": -0.765, "mean_absolute_difference_as_percent_of_the_mean_size": 281.6, "mean_absolute_difference_in_changes_between_members_as_percent_of_their_mean_size": null}, "HISS against r²SCAN": {"on_each_member's_sign": {"agree": 3, "disagree": 0, "too_close_to_tell": 3}, "on_each_pair's_order": {"agree": 3, "disagree": 0, "too_close_to_tell": 12}, "mean_difference": -0.648, "mean_absolute_difference_as_percent_of_the_mean_size": 238.7, "mean_absolute_difference_in_changes_between_members_as_percent_of_their_mean_size": null}, "HSE06, relaxed against r²SCAN": {"on_each_member's_sign": {"agree": 3, "disagree": 0, "too_close_to_tell": 3}, "on_each_pair's_order": {"agree": 3, "disagree": 0, "too_close_to_tell": 12}, "mean_difference": -0.243, "mean_absolute_difference_as_percent_of_the_mean_size": 89.6, "mean_absolute_difference_in_changes_between_members_as_percent_of_their_mean_size": null}}}, {"quantity": "the mean over sites of the barrier of the lowest hop found at charge 0 (from two H on metals to H₂), in eV", "methods_and_checks": ["Plane-wave PAW DFT, in periodic amorphous cells of about 72 metal atoms that a learned potential quenched and r²SCAN relaxed. r²SCAN found the structures, and the hybrids are single points there. DD-PBE0 has 1/ε∞ of exact exchange, and HISS is a double range-separated hybrid. \"HSE06, relaxed\" is no single point, but has each structure converged again in HSE06. At each charge DFT relaxed starting structures about the site, and for a full shell that stayed there a learned potential proposed more. The lowest form at the site was taken, which needn't be the lowest in the cell. Where hops were searched, it then settled, step by step, into any lower minimum that it reaches with its electrons kept, either over less than 0.2 eV or, if that minimum is no hop away, by a way no higher than its lowest hop. Values are for the settled form unless they say otherwise. At charge 0 only forms with both H on metals were searched, and others may lie lower. At +2, which was searched less widely, the pair is H₂, or one H on metal with a hydroxyl near it. A hop moves an O or H by over 1.5 Å to another site, or changes what an H is bonded to. It keeps any trapped electrons at every minimum and saddle on its way, and in r²SCAN has a barrier back of at least 0.15 eV. Its barrier is r²SCAN's highest saddle over the start, with no zero-point energy or correction for images. Where it has several, those within 0.1 eV of that one were tested too, and some lower ones, as where its prefactor is large. Its rate adds the waiting time over any of them that lengthens the wait by a quarter or more in some method. An untested one may still be the slowest. A rate is along that one way, and counts no time in any minimum but the start. A hop's end may fall further. A single hop may be undone, so these aren't the activation energies of diffusion. A hop is a site's lowest of its sort in r²SCAN, even where the defect would sooner ionise. A site has no value where none of that sort was converged, and may have none where its search suggests a lower one, so those that have one needn't be typical. Nor has it one in a method in which the hop is shallow, with a filled level at its start or a counted saddle over the conduction edge or within 0.3 eV of it. Two sites of a cell that give the same values, as where they lead to one form, count once. The methods share their sites, so they can agree on a difference that is only the sites' scatter, and the margin is only about one standard error of a difference. Against the RPA at the same structures, 36 barriers of defects with H were on average 12% lower in r²SCAN, and 7 to 8% in HSE06 and DD-PBE0, while HISS's scattered by 12%. For 24 of bare vacancies, the root mean square difference was 5% in HSE06 and DD-PBE0, 10% in r²SCAN and 14% in HISS. Converged again in cells eight times as large, in r²SCAN at the lower cutoff, 61 barriers moved by 0.10 eV (root mean square; 12% of their mean), and most where the defect rearranges the film widely. Nine more had saddles whose filled level lay over r²SCAN's conduction edge or within 0.3 eV of it, and at least four of those ionised. Even with their electrons kept at the defect, the nine fell by 25% on average (17% in HSE06 at those structures), and two by over 75%. We found no measured barrier or rate that is known to be this defect's, so these values are unchecked. Models of films' anneals and transistors' drift that were built on like calculations have missed their tests against measurements."], "members": [{"member": "In:Ga:Zn = 0:1:0, cooled at 10 K/ps", "note": "Over 8 of 8 sites, with a standard error of about 0.08.", "r²SCAN": 1.35, "HSE06": 1.42, "DD-PBE0": 1.49, "HISS": 1.62, "HSE06, relaxed": 1.42}, {"member": "In:Ga:Zn = 0:5:1, cooled at 10 K/ps", "note": "Over 7 of 8 sites, with a standard error of about 0.09.", "r²SCAN": 1.33, "HSE06": 1.41, "DD-PBE0": 1.49, "HISS": 1.62, "HSE06, relaxed": 1.41}, {"member": "In:Ga:Zn = 0:2:1, cooled at 10 K/ps", "note": "Over 7 of 8 sites, with a standard error of about 0.11.", "r²SCAN": 1.33, "HSE06": 1.39, "DD-PBE0": 1.48, "HISS": 1.58, "HSE06, relaxed": 1.39}, {"member": "In:Ga:Zn = 0:1:1, cooled at 10 K/ps", "note": "Over 7 of 8 sites, with a standard error of about 0.12.", "r²SCAN": 1.36, "HSE06": 1.44, "DD-PBE0": 1.51, "HISS": 1.61, "HSE06, relaxed": 1.44}, {"member": "In:Ga:Zn = 0:1:2, cooled at 30 K/ps", "note": "Over 7 of 7 sites, with a standard error of about 0.16.", "r²SCAN": 1.4, "HSE06": 1.53, "DD-PBE0": 1.63, "HISS": 1.75, "HSE06, relaxed": 1.53}, {"member": "In:Ga:Zn = 0:1:5, cooled at 30 K/ps", "note": "Over 5 of 7 sites, with a standard error of about 0.15.", "r²SCAN": 1.94, "HSE06": 2.08, "DD-PBE0": 2.18, "HISS": 2.42, "HSE06, relaxed": 2.08}], "agreement": {"margin": 0.22, "all methods": {"on_each_member's_sign": {"agree": 6, "disagree": 0}, "on_each_pair's_order": {"agree": 5, "disagree": 0, "too_close_to_tell": 10}}, "HSE06 against r²SCAN": {"on_each_member's_sign": {"agree": 6, "disagree": 0}, "on_each_pair's_order": {"agree": 5, "disagree": 0, "too_close_to_tell": 10}, "mean_difference": 0.0933, "mean_absolute_difference_as_percent_of_the_mean_size": 6.4, "mean_absolute_difference_in_changes_between_members_as_percent_of_their_mean_size": null}, "DD-PBE0 against r²SCAN": {"on_each_member's_sign": {"agree": 6, "disagree": 0}, "on_each_pair's_order": {"agree": 5, "disagree": 0, "too_close_to_tell": 10}, "mean_difference": 0.178, "mean_absolute_difference_as_percent_of_the_mean_size": 12.3, "mean_absolute_difference_in_changes_between_members_as_percent_of_their_mean_size": null}, "HISS against r²SCAN": {"on_each_member's_sign": {"agree": 6, "disagree": 0}, "on_each_pair's_order": {"agree": 5, "disagree": 0, "too_close_to_tell": 10}, "mean_difference": 0.315, "mean_absolute_difference_as_percent_of_the_mean_size": 21.7, "mean_absolute_difference_in_changes_between_members_as_percent_of_their_mean_size": null}, "HSE06, relaxed against r²SCAN": {"on_each_member's_sign": {"agree": 6, "disagree": 0}, "on_each_pair's_order": {"agree": 5, "disagree": 0, "too_close_to_tell": 10}, "mean_difference": 0.0933, "mean_absolute_difference_as_percent_of_the_mean_size": 6.4, "mean_absolute_difference_in_changes_between_members_as_percent_of_their_mean_size": null}}}, {"quantity": "the mean over sites of log10 of the rate per second of the lowest hop found at charge 0 (from two H on metals to H₂), at 400 °C", "methods_and_checks": ["Plane-wave PAW DFT, in periodic amorphous cells of about 72 metal atoms that a learned potential quenched and r²SCAN relaxed. r²SCAN found the structures, and the hybrids are single points there. DD-PBE0 has 1/ε∞ of exact exchange, and HISS is a double range-separated hybrid. \"HSE06, relaxed\" is no single point, but has each structure converged again in HSE06. At each charge DFT relaxed starting structures about the site, and for a full shell that stayed there a learned potential proposed more. The lowest form at the site was taken, which needn't be the lowest in the cell. Where hops were searched, it then settled, step by step, into any lower minimum that it reaches with its electrons kept, either over less than 0.2 eV or, if that minimum is no hop away, by a way no higher than its lowest hop. Values are for the settled form unless they say otherwise. At charge 0 only forms with both H on metals were searched, and others may lie lower. At +2, which was searched less widely, the pair is H₂, or one H on metal with a hydroxyl near it. A hop moves an O or H by over 1.5 Å to another site, or changes what an H is bonded to. It keeps any trapped electrons at every minimum and saddle on its way, and in r²SCAN has a barrier back of at least 0.15 eV. Its barrier is r²SCAN's highest saddle over the start, with no zero-point energy or correction for images. Where it has several, those within 0.1 eV of that one were tested too, and some lower ones, as where its prefactor is large. Its rate adds the waiting time over any of them that lengthens the wait by a quarter or more in some method. An untested one may still be the slowest. A rate is along that one way, and counts no time in any minimum but the start. A hop's end may fall further. A single hop may be undone, so these aren't the activation energies of diffusion. A hop is a site's lowest of its sort in r²SCAN, even where the defect would sooner ionise. A site has no value where none of that sort was converged, and may have none where its search suggests a lower one, so those that have one needn't be typical. Nor has it one in a method in which the hop is shallow, with a filled level at its start or a counted saddle over the conduction edge or within 0.3 eV of it. Rates are from harmonic transition-state theory with quantum modes and no thermal expansion, times Skodje and Truhlar's tunnelling factor for a parabolic barrier. A prefactor is one saddle's rate divided by exp(−barrier/kT), so it includes the zero-point energy, which the barrier leaves out. Every method's rate has r²SCAN's prefactor, in which any other mode within 15 cm⁻¹ of zero counts as 15. Two sites of a cell that give the same values, as where they lead to one form, count once. The methods share their sites, so they can agree on a difference that is only the sites' scatter, and the margin is only about one standard error of a difference. Against the RPA at the same structures, 36 barriers of defects with H were on average 12% lower in r²SCAN, and 7 to 8% in HSE06 and DD-PBE0, while HISS's scattered by 12%. For 24 of bare vacancies, the root mean square difference was 5% in HSE06 and DD-PBE0, 10% in r²SCAN and 14% in HISS. Converged again in cells eight times as large, in r²SCAN at the lower cutoff, 61 barriers moved by 0.10 eV (root mean square; 12% of their mean), and most where the defect rearranges the film widely. Nine more had saddles whose filled level lay over r²SCAN's conduction edge or within 0.3 eV of it, and at least four of those ionised. Even with their electrons kept at the defect, the nine fell by 25% on average (17% in HSE06 at those structures), and two by over 75%. We found no measured barrier or rate that is known to be this defect's, so these values are unchecked. Models of films' anneals and transistors' drift that were built on like calculations have missed their tests against measurements."], "members": [{"member": "In:Ga:Zn = 0:1:0, cooled at 10 K/ps", "note": "Over 8 of 8 sites, with a standard error of about 0.56.", "r²SCAN": 3.4, "HSE06": 2.9, "DD-PBE0": 2.3, "HISS": 1.4, "HSE06, relaxed": 2.9}, {"member": "In:Ga:Zn = 0:5:1, cooled at 10 K/ps", "note": "Over 7 of 8 sites, with a standard error of about 0.63.", "r²SCAN": 3.7, "HSE06": 3.1, "DD-PBE0": 2.5, "HISS": 1.5, "HSE06, relaxed": 3.1}, {"member": "In:Ga:Zn = 0:2:1, cooled at 10 K/ps", "note": "Over 7 of 8 sites, with a standard error of about 0.84.", "r²SCAN": 3.6, "HSE06": 3.1, "DD-PBE0": 2.4, "HISS": 1.7, "HSE06, relaxed": 3.1}, {"member": "In:Ga:Zn = 0:1:1, cooled at 10 K/ps", "note": "Over 7 of 8 sites, with a standard error of about 0.96.", "r²SCAN": 3.9, "HSE06": 3.3, "DD-PBE0": 2.8, "HISS": 2.0, "HSE06, relaxed": 3.3}, {"member": "In:Ga:Zn = 0:1:2, cooled at 30 K/ps", "note": "Over 7 of 7 sites, with a standard error of about 0.94.", "r²SCAN": 3.1, "HSE06": 2.1, "DD-PBE0": 1.4, "HISS": 0.5, "HSE06, relaxed": 2.1}, {"member": "In:Ga:Zn = 0:1:5, cooled at 30 K/ps", "note": "Over 5 of 7 sites, with a standard error of about 1.27.", "r²SCAN": 0.2, "HSE06": -0.9, "DD-PBE0": -1.6, "HISS": -3.4, "HSE06, relaxed": -0.9}], "agreement": {"margin": 1.8, "all methods": {"on_each_member's_sign": {"agree": 1, "disagree": 0, "too_close_to_tell": 5}, "on_each_pair's_order": {"agree": 5, "disagree": 0, "too_close_to_tell": 10}}, "HSE06 against r²SCAN": {"on_each_member's_sign": {"agree": 5, "disagree": 0, "too_close_to_tell": 1}, "on_each_pair's_order": {"agree": 5, "disagree": 0, "too_close_to_tell": 10}, "mean_difference": -0.717, "mean_absolute_difference_as_percent_of_the_mean_size": 24.0, "mean_absolute_difference_in_changes_between_members_as_percent_of_their_mean_size": null}, "DD-PBE0 against r²SCAN": {"on_each_member's_sign": {"agree": 4, "disagree": 0, "too_close_to_tell": 2}, "on_each_pair's_order": {"agree": 5, "disagree": 0, "too_close_to_tell": 10}, "mean_difference": -1.35, "mean_absolute_difference_as_percent_of_the_mean_size": 45.3, "mean_absolute_difference_in_changes_between_members_as_percent_of_their_mean_size": null}, "HISS against r²SCAN": {"on_each_member's_sign": {"agree": 1, "disagree": 0, "too_close_to_tell": 5}, "on_each_pair's_order": {"agree": 5, "disagree": 0, "too_close_to_tell": 10}, "mean_difference": -2.37, "mean_absolute_difference_as_percent_of_the_mean_size": 79.3, "mean_absolute_difference_in_changes_between_members_as_percent_of_their_mean_size": null}, "HSE06, relaxed against r²SCAN": {"on_each_member's_sign": {"agree": 5, "disagree": 0, "too_close_to_tell": 1}, "on_each_pair's_order": {"agree": 5, "disagree": 0, "too_close_to_tell": 10}, "mean_difference": -0.717, "mean_absolute_difference_as_percent_of_the_mean_size": 24.0, "mean_absolute_difference_in_changes_between_members_as_percent_of_their_mean_size": null}}}, {"quantity": "the mean over sites of the barrier of the lowest hop found at charge 0 (H moves among the metals), in eV", "methods_and_checks": ["Plane-wave PAW DFT, in periodic amorphous cells of about 72 metal atoms that a learned potential quenched and r²SCAN relaxed. r²SCAN found the structures, and the hybrids are single points there. DD-PBE0 has 1/ε∞ of exact exchange, and HISS is a double range-separated hybrid. \"HSE06, relaxed\" is no single point, but has each structure converged again in HSE06. At each charge DFT relaxed starting structures about the site, and for a full shell that stayed there a learned potential proposed more. The lowest form at the site was taken, which needn't be the lowest in the cell. Where hops were searched, it then settled, step by step, into any lower minimum that it reaches with its electrons kept, either over less than 0.2 eV or, if that minimum is no hop away, by a way no higher than its lowest hop. Values are for the settled form unless they say otherwise. At charge 0 only forms with both H on metals were searched, and others may lie lower. At +2, which was searched less widely, the pair is H₂, or one H on metal with a hydroxyl near it. A hop moves an O or H by over 1.5 Å to another site, or changes what an H is bonded to. It keeps any trapped electrons at every minimum and saddle on its way, and in r²SCAN has a barrier back of at least 0.15 eV. Its barrier is r²SCAN's highest saddle over the start, with no zero-point energy or correction for images. Where it has several, those within 0.1 eV of that one were tested too, and some lower ones, as where its prefactor is large. Its rate adds the waiting time over any of them that lengthens the wait by a quarter or more in some method. An untested one may still be the slowest. A rate is along that one way, and counts no time in any minimum but the start. A hop's end may fall further. A single hop may be undone, so these aren't the activation energies of diffusion. A hop is a site's lowest of its sort in r²SCAN, even where the defect would sooner ionise. A site has no value where none of that sort was converged, and may have none where its search suggests a lower one, so those that have one needn't be typical. Nor has it one in a method in which the hop is shallow, with a filled level at its start or a counted saddle over the conduction edge or within 0.3 eV of it. Two sites of a cell that give the same values, as where they lead to one form, count once. The methods share their sites, so they can agree on a difference that is only the sites' scatter, and the margin is only about one standard error of a difference. Against the RPA at the same structures, 36 barriers of defects with H were on average 12% lower in r²SCAN, and 7 to 8% in HSE06 and DD-PBE0, while HISS's scattered by 12%. For 24 of bare vacancies, the root mean square difference was 5% in HSE06 and DD-PBE0, 10% in r²SCAN and 14% in HISS. Converged again in cells eight times as large, in r²SCAN at the lower cutoff, 61 barriers moved by 0.10 eV (root mean square; 12% of their mean), and most where the defect rearranges the film widely. Nine more had saddles whose filled level lay over r²SCAN's conduction edge or within 0.3 eV of it, and at least four of those ionised. Even with their electrons kept at the defect, the nine fell by 25% on average (17% in HSE06 at those structures), and two by over 75%. We found no measured barrier or rate that is known to be this defect's, so these values are unchecked. Models of films' anneals and transistors' drift that were built on like calculations have missed their tests against measurements."], "members": [{"member": "In:Ga:Zn = 0:1:0, cooled at 10 K/ps", "note": "Over 8 of 8 sites, with a standard error of about 0.13.", "r²SCAN": 0.88, "HSE06": 0.87, "DD-PBE0": 0.88, "HISS": 0.9, "HSE06, relaxed": 0.88}, {"member": "In:Ga:Zn = 0:5:1, cooled at 10 K/ps", "note": "Over 8 of 8 sites, with a standard error of about 0.10.", "r²SCAN": 0.9, "HSE06": 0.9, "DD-PBE0": 0.91, "HISS": 0.94, "HSE06, relaxed": 0.9}, {"member": "In:Ga:Zn = 0:2:1, cooled at 10 K/ps", "note": "Over 8 of 8 sites, with a standard error of about 0.11.", "r²SCAN": 0.84, "HSE06": 0.85, "DD-PBE0": 0.87, "HISS": 0.92, "HSE06, relaxed": 0.85}, {"member": "In:Ga:Zn = 0:1:1, cooled at 10 K/ps", "note": "Over 7 of 8 sites, with a standard error of about 0.23.", "r²SCAN": 1.01, "HSE06": 1.03, "DD-PBE0": 1.05, "HISS": 1.12, "HSE06, relaxed": 1.03}, {"member": "In:Ga:Zn = 0:1:2, cooled at 30 K/ps", "note": "Over 6 of 7 sites, with a standard error of about 0.13.", "r²SCAN": 0.59, "HSE06": 0.63, "DD-PBE0": 0.66, "HISS": 0.71, "HSE06, relaxed": 0.63}, {"member": "In:Ga:Zn = 0:1:5, cooled at 30 K/ps", "note": "Over 7 of 7 sites, with a standard error of about 0.15.", "r²SCAN": 0.77, "HSE06": 0.79, "DD-PBE0": 0.8, "HISS": 0.88, "HSE06, relaxed": 0.79}], "agreement": {"margin": 0.32, "all methods": {"on_each_member's_sign": {"agree": 6, "disagree": 0}, "on_each_pair's_order": {"agree": 1, "disagree": 0, "too_close_to_tell": 14}}, "HSE06 against r²SCAN": {"on_each_member's_sign": {"agree": 6, "disagree": 0}, "on_each_pair's_order": {"agree": 1, "disagree": 0, "too_close_to_tell": 14}, "mean_difference": 0.0133, "mean_absolute_difference_as_percent_of_the_mean_size": 2.0, "mean_absolute_difference_in_changes_between_members_as_percent_of_their_mean_size": null}, "DD-PBE0 against r²SCAN": {"on_each_member's_sign": {"agree": 6, "disagree": 0}, "on_each_pair's_order": {"agree": 1, "disagree": 0, "too_close_to_tell": 14}, "mean_difference": 0.03, "mean_absolute_difference_as_percent_of_the_mean_size": 3.6, "mean_absolute_difference_in_changes_between_members_as_percent_of_their_mean_size": null}, "HISS against r²SCAN": {"on_each_member's_sign": {"agree": 6, "disagree": 0}, "on_each_pair's_order": {"agree": 1, "disagree": 0, "too_close_to_tell": 14}, "mean_difference": 0.08, "mean_absolute_difference_as_percent_of_the_mean_size": 9.6, "mean_absolute_difference_in_changes_between_members_as_percent_of_their_mean_size": null}, "HSE06, relaxed against r²SCAN": {"on_each_member's_sign": {"agree": 6, "disagree": 0}, "on_each_pair's_order": {"agree": 1, "disagree": 0, "too_close_to_tell": 14}, "mean_difference": 0.015, "mean_absolute_difference_as_percent_of_the_mean_size": 1.8, "mean_absolute_difference_in_changes_between_members_as_percent_of_their_mean_size": null}}}, {"quantity": "the mean over sites of log10 of the rate per second of the lowest hop found at charge 0 (H moves among the metals), at 400 °C", "methods_and_checks": ["Plane-wave PAW DFT, in periodic amorphous cells of about 72 metal atoms that a learned potential quenched and r²SCAN relaxed. r²SCAN found the structures, and the hybrids are single points there. DD-PBE0 has 1/ε∞ of exact exchange, and HISS is a double range-separated hybrid. \"HSE06, relaxed\" is no single point, but has each structure converged again in HSE06. At each charge DFT relaxed starting structures about the site, and for a full shell that stayed there a learned potential proposed more. The lowest form at the site was taken, which needn't be the lowest in the cell. Where hops were searched, it then settled, step by step, into any lower minimum that it reaches with its electrons kept, either over less than 0.2 eV or, if that minimum is no hop away, by a way no higher than its lowest hop. Values are for the settled form unless they say otherwise. At charge 0 only forms with both H on metals were searched, and others may lie lower. At +2, which was searched less widely, the pair is H₂, or one H on metal with a hydroxyl near it. A hop moves an O or H by over 1.5 Å to another site, or changes what an H is bonded to. It keeps any trapped electrons at every minimum and saddle on its way, and in r²SCAN has a barrier back of at least 0.15 eV. Its barrier is r²SCAN's highest saddle over the start, with no zero-point energy or correction for images. Where it has several, those within 0.1 eV of that one were tested too, and some lower ones, as where its prefactor is large. Its rate adds the waiting time over any of them that lengthens the wait by a quarter or more in some method. An untested one may still be the slowest. A rate is along that one way, and counts no time in any minimum but the start. A hop's end may fall further. A single hop may be undone, so these aren't the activation energies of diffusion. A hop is a site's lowest of its sort in r²SCAN, even where the defect would sooner ionise. A site has no value where none of that sort was converged, and may have none where its search suggests a lower one, so those that have one needn't be typical. Nor has it one in a method in which the hop is shallow, with a filled level at its start or a counted saddle over the conduction edge or within 0.3 eV of it. Rates are from harmonic transition-state theory with quantum modes and no thermal expansion, times Skodje and Truhlar's tunnelling factor for a parabolic barrier. A prefactor is one saddle's rate divided by exp(−barrier/kT), so it includes the zero-point energy, which the barrier leaves out. Every method's rate has r²SCAN's prefactor, in which any other mode within 15 cm⁻¹ of zero counts as 15. Two sites of a cell that give the same values, as where they lead to one form, count once. The methods share their sites, so they can agree on a difference that is only the sites' scatter, and the margin is only about one standard error of a difference. Against the RPA at the same structures, 36 barriers of defects with H were on average 12% lower in r²SCAN, and 7 to 8% in HSE06 and DD-PBE0, while HISS's scattered by 12%. For 24 of bare vacancies, the root mean square difference was 5% in HSE06 and DD-PBE0, 10% in r²SCAN and 14% in HISS. Converged again in cells eight times as large, in r²SCAN at the lower cutoff, 61 barriers moved by 0.10 eV (root mean square; 12% of their mean), and most where the defect rearranges the film widely. Nine more had saddles whose filled level lay over r²SCAN's conduction edge or within 0.3 eV of it, and at least four of those ionised. Even with their electrons kept at the defect, the nine fell by 25% on average (17% in HSE06 at those structures), and two by over 75%. We found no measured barrier or rate that is known to be this defect's, so these values are unchecked. Models of films' anneals and transistors' drift that were built on like calculations have missed their tests against measurements."], "members": [{"member": "In:Ga:Zn = 0:1:0, cooled at 10 K/ps", "note": "Over 8 of 8 sites, with a standard error of about 1.16.", "r²SCAN": 6.4, "HSE06": 6.4, "DD-PBE0": 6.4, "HISS": 6.3, "HSE06, relaxed": 6.4}, {"member": "In:Ga:Zn = 0:5:1, cooled at 10 K/ps", "note": "Over 8 of 8 sites, with a standard error of about 0.81.", "r²SCAN": 6.2, "HSE06": 6.2, "DD-PBE0": 6.1, "HISS": 5.9, "HSE06, relaxed": 6.2}, {"member": "In:Ga:Zn = 0:2:1, cooled at 10 K/ps", "note": "Over 8 of 8 sites, with a standard error of about 0.62.", "r²SCAN": 6.9, "HSE06": 6.8, "DD-PBE0": 6.6, "HISS": 6.2, "HSE06, relaxed": 6.8}, {"member": "In:Ga:Zn = 0:1:1, cooled at 10 K/ps", "note": "Over 7 of 8 sites, with a standard error of about 1.56.", "r²SCAN": 6.0, "HSE06": 5.8, "DD-PBE0": 5.7, "HISS": 5.2, "HSE06, relaxed": 5.8}, {"member": "In:Ga:Zn = 0:1:2, cooled at 30 K/ps", "note": "Over 6 of 7 sites, with a standard error of about 0.54.", "r²SCAN": 9.0, "HSE06": 8.7, "DD-PBE0": 8.5, "HISS": 8.2, "HSE06, relaxed": 8.7}, {"member": "In:Ga:Zn = 0:1:5, cooled at 30 K/ps", "note": "Over 7 of 7 sites, with a standard error of about 1.12.", "r²SCAN": 7.8, "HSE06": 7.6, "DD-PBE0": 7.5, "HISS": 7.0, "HSE06, relaxed": 7.6}], "agreement": {"margin": 2.2, "all methods": {"on_each_member's_sign": {"agree": 6, "disagree": 0}, "on_each_pair's_order": {"agree": 2, "disagree": 0, "too_close_to_tell": 13}}, "HSE06 against r²SCAN": {"on_each_member's_sign": {"agree": 6, "disagree": 0}, "on_each_pair's_order": {"agree": 3, "disagree": 0, "too_close_to_tell": 12}, "mean_difference": -0.133, "mean_absolute_difference_as_percent_of_the_mean_size": 1.9, "mean_absolute_difference_in_changes_between_members_as_percent_of_their_mean_size": null}, "DD-PBE0 against r²SCAN": {"on_each_member's_sign": {"agree": 6, "disagree": 0}, "on_each_pair's_order": {"agree": 2, "disagree": 0, "too_close_to_tell": 13}, "mean_difference": -0.25, "mean_absolute_difference_as_percent_of_the_mean_size": 3.5, "mean_absolute_difference_in_changes_between_members_as_percent_of_their_mean_size": null}, "HISS against r²SCAN": {"on_each_member's_sign": {"agree": 6, "disagree": 0}, "on_each_pair's_order": {"agree": 2, "disagree": 0, "too_close_to_tell": 13}, "mean_difference": -0.583, "mean_absolute_difference_as_percent_of_the_mean_size": 8.3, "mean_absolute_difference_in_changes_between_members_as_percent_of_their_mean_size": null}, "HSE06, relaxed against r²SCAN": {"on_each_member's_sign": {"agree": 6, "disagree": 0}, "on_each_pair's_order": {"agree": 3, "disagree": 0, "too_close_to_tell": 12}, "mean_difference": -0.133, "mean_absolute_difference_as_percent_of_the_mean_size": 1.9, "mean_absolute_difference_in_changes_between_members_as_percent_of_their_mean_size": null}}}, {"quantity": "the mean over sites of the barrier of the lowest hop found at charge 0 (from two H on metals to one H on metal and a hydroxyl), in eV", "methods_and_checks": ["Plane-wave PAW DFT, in periodic amorphous cells of about 72 metal atoms that a learned potential quenched and r²SCAN relaxed. r²SCAN found the structures, and the hybrids are single points there. DD-PBE0 has 1/ε∞ of exact exchange, and HISS is a double range-separated hybrid. \"HSE06, relaxed\" is no single point, but has each structure converged again in HSE06. At each charge DFT relaxed starting structures about the site, and for a full shell that stayed there a learned potential proposed more. The lowest form at the site was taken, which needn't be the lowest in the cell. Where hops were searched, it then settled, step by step, into any lower minimum that it reaches with its electrons kept, either over less than 0.2 eV or, if that minimum is no hop away, by a way no higher than its lowest hop. Values are for the settled form unless they say otherwise. At charge 0 only forms with both H on metals were searched, and others may lie lower. At +2, which was searched less widely, the pair is H₂, or one H on metal with a hydroxyl near it. A hop moves an O or H by over 1.5 Å to another site, or changes what an H is bonded to. It keeps any trapped electrons at every minimum and saddle on its way, and in r²SCAN has a barrier back of at least 0.15 eV. Its barrier is r²SCAN's highest saddle over the start, with no zero-point energy or correction for images. Where it has several, those within 0.1 eV of that one were tested too, and some lower ones, as where its prefactor is large. Its rate adds the waiting time over any of them that lengthens the wait by a quarter or more in some method. An untested one may still be the slowest. A rate is along that one way, and counts no time in any minimum but the start. A hop's end may fall further. A single hop may be undone, so these aren't the activation energies of diffusion. A hop is a site's lowest of its sort in r²SCAN, even where the defect would sooner ionise. A site has no value where none of that sort was converged, and may have none where its search suggests a lower one, so those that have one needn't be typical. Nor has it one in a method in which the hop is shallow, with a filled level at its start or a counted saddle over the conduction edge or within 0.3 eV of it. Two sites of a cell that give the same values, as where they lead to one form, count once. The methods share their sites, so they can agree on a difference that is only the sites' scatter, and the margin is only about one standard error of a difference. Against the RPA at the same structures, 36 barriers of defects with H were on average 12% lower in r²SCAN, and 7 to 8% in HSE06 and DD-PBE0, while HISS's scattered by 12%. For 24 of bare vacancies, the root mean square difference was 5% in HSE06 and DD-PBE0, 10% in r²SCAN and 14% in HISS. Converged again in cells eight times as large, in r²SCAN at the lower cutoff, 61 barriers moved by 0.10 eV (root mean square; 12% of their mean), and most where the defect rearranges the film widely. Nine more had saddles whose filled level lay over r²SCAN's conduction edge or within 0.3 eV of it, and at least four of those ionised. Even with their electrons kept at the defect, the nine fell by 25% on average (17% in HSE06 at those structures), and two by over 75%. We found no measured barrier or rate that is known to be this defect's, so these values are unchecked. Models of films' anneals and transistors' drift that were built on like calculations have missed their tests against measurements."], "members": [{"member": "In:Ga:Zn = 0:1:0, cooled at 10 K/ps", "note": "Over 7 of 8 sites, with a standard error of about 0.12.", "r²SCAN": 1.3, "HSE06": 1.32, "DD-PBE0": 1.37, "HISS": 1.46, "HSE06, relaxed": 1.32}, {"member": "In:Ga:Zn = 0:5:1, cooled at 10 K/ps", "note": "Over 8 of 8 sites, with a standard error of about 0.10.", "r²SCAN": 1.43, "HSE06": 1.47, "DD-PBE0": 1.54, "HISS": 1.65, "HSE06, relaxed": 1.47}, {"member": "In:Ga:Zn = 0:2:1, cooled at 10 K/ps", "note": "Over 8 of 8 sites, with a standard error of about 0.14.", "r²SCAN": 1.72, "HSE06": 1.78, "DD-PBE0": 1.87, "HISS": 2.0, "HSE06, relaxed": 1.78}, {"member": "In:Ga:Zn = 0:1:1, cooled at 10 K/ps", "note": "Over 5 of 8 sites, with a standard error of about 0.05.", "r²SCAN": 1.46, "HSE06": 1.49, "DD-PBE0": 1.55, "HISS": 1.67, "HSE06, relaxed": 1.49}, {"member": "In:Ga:Zn = 0:1:2, cooled at 30 K/ps", "note": "Over 7 of 7 sites, with a standard error of about 0.13.", "r²SCAN": 1.45, "HSE06": 1.53, "DD-PBE0": 1.6, "HISS": 1.75, "HSE06, relaxed": 1.52}, {"member": "In:Ga:Zn = 0:1:5, cooled at 30 K/ps", "note": "Over 4 of 7 sites, with a standard error of about 0.25.", "r²SCAN": 1.67, "HSE06": 1.76, "DD-PBE0": 1.83, "HISS": 2.02, "HSE06, relaxed": 1.76}], "agreement": {"margin": 0.35, "all methods": {"on_each_member's_sign": {"agree": 6, "disagree": 0}, "on_each_pair's_order": {"agree": 2, "disagree": 0, "too_close_to_tell": 13}}, "HSE06 against r²SCAN": {"on_each_member's_sign": {"agree": 6, "disagree": 0}, "on_each_pair's_order": {"agree": 2, "disagree": 0, "too_close_to_tell": 13}, "mean_difference": 0.0533, "mean_absolute_difference_as_percent_of_the_mean_size": 3.5, "mean_absolute_difference_in_changes_between_members_as_percent_of_their_mean_size": null}, "DD-PBE0 against r²SCAN": {"on_each_member's_sign": {"agree": 6, "disagree": 0}, "on_each_pair's_order": {"agree": 2, "disagree": 0, "too_close_to_tell": 13}, "mean_difference": 0.122, "mean_absolute_difference_as_percent_of_the_mean_size": 8.1, "mean_absolute_difference_in_changes_between_members_as_percent_of_their_mean_size": null}, "HISS against r²SCAN": {"on_each_member's_sign": {"agree": 6, "disagree": 0}, "on_each_pair's_order": {"agree": 2, "disagree": 0, "too_close_to_tell": 13}, "mean_difference": 0.253, "mean_absolute_difference_as_percent_of_the_mean_size": 16.8, "mean_absolute_difference_in_changes_between_members_as_percent_of_their_mean_size": null}, "HSE06, relaxed against r²SCAN": {"on_each_member's_sign": {"agree": 6, "disagree": 0}, "on_each_pair's_order": {"agree": 2, "disagree": 0, "too_close_to_tell": 13}, "mean_difference": 0.0517, "mean_absolute_difference_as_percent_of_the_mean_size": 3.4, "mean_absolute_difference_in_changes_between_members_as_percent_of_their_mean_size": null}}}, {"quantity": "the mean over sites of log10 of the rate per second of the lowest hop found at charge 0 (from two H on metals to one H on metal and a hydroxyl), at 400 °C", "methods_and_checks": ["Plane-wave PAW DFT, in periodic amorphous cells of about 72 metal atoms that a learned potential quenched and r²SCAN relaxed. r²SCAN found the structures, and the hybrids are single points there. DD-PBE0 has 1/ε∞ of exact exchange, and HISS is a double range-separated hybrid. \"HSE06, relaxed\" is no single point, but has each structure converged again in HSE06. At each charge DFT relaxed starting structures about the site, and for a full shell that stayed there a learned potential proposed more. The lowest form at the site was taken, which needn't be the lowest in the cell. Where hops were searched, it then settled, step by step, into any lower minimum that it reaches with its electrons kept, either over less than 0.2 eV or, if that minimum is no hop away, by a way no higher than its lowest hop. Values are for the settled form unless they say otherwise. At charge 0 only forms with both H on metals were searched, and others may lie lower. At +2, which was searched less widely, the pair is H₂, or one H on metal with a hydroxyl near it. A hop moves an O or H by over 1.5 Å to another site, or changes what an H is bonded to. It keeps any trapped electrons at every minimum and saddle on its way, and in r²SCAN has a barrier back of at least 0.15 eV. Its barrier is r²SCAN's highest saddle over the start, with no zero-point energy or correction for images. Where it has several, those within 0.1 eV of that one were tested too, and some lower ones, as where its prefactor is large. Its rate adds the waiting time over any of them that lengthens the wait by a quarter or more in some method. An untested one may still be the slowest. A rate is along that one way, and counts no time in any minimum but the start. A hop's end may fall further. A single hop may be undone, so these aren't the activation energies of diffusion. A hop is a site's lowest of its sort in r²SCAN, even where the defect would sooner ionise. A site has no value where none of that sort was converged, and may have none where its search suggests a lower one, so those that have one needn't be typical. Nor has it one in a method in which the hop is shallow, with a filled level at its start or a counted saddle over the conduction edge or within 0.3 eV of it. Rates are from harmonic transition-state theory with quantum modes and no thermal expansion, times Skodje and Truhlar's tunnelling factor for a parabolic barrier. A prefactor is one saddle's rate divided by exp(−barrier/kT), so it includes the zero-point energy, which the barrier leaves out. Every method's rate has r²SCAN's prefactor, in which any other mode within 15 cm⁻¹ of zero counts as 15. Two sites of a cell that give the same values, as where they lead to one form, count once. The methods share their sites, so they can agree on a difference that is only the sites' scatter, and the margin is only about one standard error of a difference. Against the RPA at the same structures, 36 barriers of defects with H were on average 12% lower in r²SCAN, and 7 to 8% in HSE06 and DD-PBE0, while HISS's scattered by 12%. For 24 of bare vacancies, the root mean square difference was 5% in HSE06 and DD-PBE0, 10% in r²SCAN and 14% in HISS. Converged again in cells eight times as large, in r²SCAN at the lower cutoff, 61 barriers moved by 0.10 eV (root mean square; 12% of their mean), and most where the defect rearranges the film widely. Nine more had saddles whose filled level lay over r²SCAN's conduction edge or within 0.3 eV of it, and at least four of those ionised. Even with their electrons kept at the defect, the nine fell by 25% on average (17% in HSE06 at those structures), and two by over 75%. We found no measured barrier or rate that is known to be this defect's, so these values are unchecked. Models of films' anneals and transistors' drift that were built on like calculations have missed their tests against measurements."], "members": [{"member": "In:Ga:Zn = 0:1:0, cooled at 10 K/ps", "note": "Over 7 of 8 sites, with a standard error of about 0.85.", "r²SCAN": 4.1, "HSE06": 3.9, "DD-PBE0": 3.6, "HISS": 2.9, "HSE06, relaxed": 3.9}, {"member": "In:Ga:Zn = 0:5:1, cooled at 10 K/ps", "note": "Over 8 of 8 sites, with a standard error of about 0.77.", "r²SCAN": 3.2, "HSE06": 2.9, "DD-PBE0": 2.4, "HISS": 1.6, "HSE06, relaxed": 2.9}, {"member": "In:Ga:Zn = 0:2:1, cooled at 10 K/ps", "note": "Over 8 of 8 sites, with a standard error of about 1.14.", "r²SCAN": 1.4, "HSE06": 1.0, "DD-PBE0": 0.3, "HISS": -0.7, "HSE06, relaxed": 1.0}, {"member": "In:Ga:Zn = 0:1:1, cooled at 10 K/ps", "note": "Over 5 of 8 sites, with a standard error of about 0.28.", "r²SCAN": 2.9, "HSE06": 2.6, "DD-PBE0": 2.1, "HISS": 1.2, "HSE06, relaxed": 2.6}, {"member": "In:Ga:Zn = 0:1:2, cooled at 30 K/ps", "note": "Over 7 of 7 sites, with a standard error of about 1.03.", "r²SCAN": 2.9, "HSE06": 2.3, "DD-PBE0": 1.8, "HISS": 0.6, "HSE06, relaxed": 2.4}], "agreement": {"margin": 1.61, "all methods": {"on_each_member's_sign": {"agree": 1, "disagree": 0, "too_close_to_tell": 4}, "on_each_pair's_order": {"agree": 2, "disagree": 0, "too_close_to_tell": 8}}, "HSE06 against r²SCAN": {"on_each_member's_sign": {"agree": 4, "disagree": 0, "too_close_to_tell": 1}, "on_each_pair's_order": {"agree": 2, "disagree": 0, "too_close_to_tell": 8}, "mean_difference": -0.36, "mean_absolute_difference_as_percent_of_the_mean_size": 12.4, "mean_absolute_difference_in_changes_between_members_as_percent_of_their_mean_size": null}, "DD-PBE0 against r²SCAN": {"on_each_member's_sign": {"agree": 4, "disagree": 0, "too_close_to_tell": 1}, "on_each_pair's_order": {"agree": 2, "disagree": 0, "too_close_to_tell": 8}, "mean_difference": -0.86, "mean_absolute_difference_as_percent_of_the_mean_size": 29.7, "mean_absolute_difference_in_changes_between_members_as_percent_of_their_mean_size": null}, "HISS against r²SCAN": {"on_each_member's_sign": {"agree": 1, "disagree": 0, "too_close_to_tell": 4}, "on_each_pair's_order": {"agree": 2, "disagree": 0, "too_close_to_tell": 8}, "mean_difference": -1.78, "mean_absolute_difference_as_percent_of_the_mean_size": 61.4, "mean_absolute_difference_in_changes_between_members_as_percent_of_their_mean_size": null}, "HSE06, relaxed against r²SCAN": {"on_each_member's_sign": {"agree": 4, "disagree": 0, "too_close_to_tell": 1}, "on_each_pair's_order": {"agree": 2, "disagree": 0, "too_close_to_tell": 8}, "mean_difference": -0.34, "mean_absolute_difference_as_percent_of_the_mean_size": 11.7, "mean_absolute_difference_in_changes_between_members_as_percent_of_their_mean_size": null}}}]}